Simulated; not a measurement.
{"formula": "Mg2Bi", "space_group": "I4/mmm", "property": "optical response and colour of a metal", "method": {"name": "r²SCAN", "program": "dft", "known_error": "In our tests on 21 metals, its reflectance near 633 nm missed the measured one by 4 percentage points in the median, but by 19 to 28 in copper, TiN and AuAl₂, and in an earlier test by 38 in VN."}, "notes": ["The spectrum is that of independent particles, without local fields or spin–orbit coupling. The free electrons' damping isn't calculated, but taken as 0.1 eV. The transitions between bands are smeared by 0.1 eV, and their lifetimes, which would smooth peaks and dips, are left out.", "A reflectance is a flat surface's at normal incidence, and the colour is that of its mirror reflection in daylight. They and ε are means over polarisations. The film is free-standing and has that mean ε, and the sunlight is AM1.5G. The sphere is far smaller than the wavelength, and a value for a range is a mean over photon energy.", "The lowest plasmon is taken as the first energy at which ε₁ rises through zero with an ε₂ under 2, or under 5 if that zero is sharp. The strongest peak of energy loss can lie far higher. Over 8 eV ε₁ often grazes zero, so the plasmon can be many eV wide, and another zero could have counted. Its energy hasn't been tested against measurement."], "structure": {"cell": {"a": 4.49, "c": 14.91}, "sites": [["Mg", "4c", 0, 0.5, 0], ["Mg", "4e", 0, 0, 0.1556], ["Bi", "4e", 0, 0, 0.3558]], "relaxed_in": "r²SCAN", "starting_structure": "a guess, made by putting other elements into another crystal's structure, and relaxing or resizing it with learned potentials"}, "values": {"unscreened_plasma_energy_of_free_electrons_eV": 3.3, "least_unscreened_plasma_energy_over_polarisations_eV": 2.87, "polarisation_of_plasmon_and_onset": "across c", "lowest_plasmon_eV": 12.77, "interband_onset_eV": null, "reflectance_percent": {"450 nm": 57, "550 nm": 54, "633 nm": 57, "650 nm": 57}, "permittivity_at_633_nm": {"ε1": 5.7, "ε2": 28}, "interband_ε2": {"0.5 eV": 2.5, "0.75 eV": 7.8, "1 eV": 16, "1.25 eV": 25, "1.5 eV": 34, "2 eV": 27, "3 eV": 20, "5 eV": 5.9}, "colour_CIELAB": {"L*": 79, "a*": 2, "b*": -1, "C*": 3}, "sunlight_absorbed_by_an_opaque_piece_percent": 45, "daylight_through_a_10_nm_film_percent": 17, "width_of_hyperbolic_range_eV": 0.0, "absorption_of_a_small_sphere_in_water_um2_per_um3": {"400 to 700 nm": 11, "700 to 1350 nm": 3.0}, "mean_interband_ε2_from_800_to_2500_nm": 18}, "ground_state": {"method": "r²SCAN", "program": "dft", "energy_above_hull_meV_per_atom": 53, "magnetic_order": "none"}, "notes_on_the_results": {"notes": ["The free electrons' plasma energy is 3.30 eV (3.5 across c and 2.9 along c). The plasmon is given for light polarised across c, where the crystal conducts best. That polarisation's ε₁ first rises through zero at 0.62 eV, but with an ε₂ of 7.5 that is too damped to count as a plasmon. The lowest zero that is sharp, or has little loss, is the plasmon at 12.77 eV.", "Up to 8 eV, the mean ε₂ of the transitions between bands has a local peak of 35 at 1.5 eV. For light polarised across c, the ε₂ of the transitions between bands is already over 1 at 0.3 eV, the lowest energy that is looked at, so no onset is given. A clear window, in which it stays under 1 just above the plasmon, is looked for only where the plasmon lies under 5 eV.", "At 633 nm, depending on the polarisation, it reflects 59% across c and 54% along c, a contrast of 4 points by the unrounded values.", "Between 0.5 and 5 eV, a small sphere of it in water absorbs with its most prominent peak at 0.59 eV, where its cross-section for each volume is 5.7 μm² per μm³ and ε is −3.0 + 8.0i for the polarisation that absorbs most. By 5 eV that cross-section has risen further, to 68. The sphere's plasmon needs ε₁ near −3.5 and a small ε₂.", "From 2.36 eV to 2.85 eV, ε₁ is negative for one polarisation and positive for another, and that is the widest of several such stretches. But to count as hyperbolic it has to be larger in size than ε₂ in both, and no such range is 0.05 eV wide. Within that stretch it comes nearest at 2.55 eV, where ε is 4.2 + 24i across c and −4.4 + 25i along c."]}, "run_times": {"this_property": ["r²SCAN single point with independent-particle optics (6 atoms, 400 k-points, 200-point k-mesh for the optics, 79 bands, k·p interpolation between the k-points): 44 s on 4 vCPUs (AMD EPYC)."]}}